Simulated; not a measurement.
{"formula": "Hf4CuSnC2", "space_group": "P-6m2", "property": "plasma frequency and Fermi velocity", "method": {"name": "r²SCAN", "program": "The DFT code and BoltzTraP2 26.3.1", "known_error": "In our tests on 28 metals, its plasma frequencies missed the measured ones by 13% in the median and were mostly too high, most of all in the magnets Fe and FeSn, at 1.7 and 2.6 times the measured."}, "notes": ["BoltzTraP2 interpolated the bands from 320 irreducible k-points. The sums over the Fermi surface are at 300 K, without spin–orbit coupling. The plasma frequency is Drude's, unscreened. All electrons are taken to have one mean free path λ, which isn't calculated. Correlations that make electrons heavier are left out."], "values": {"plasma_frequency_eV": 3.65, "rms_fermi_velocity_1e5_m_per_s": 3.43, "resistivity_times_mean_free_path_1e-16_ohm_m2": 14.5, "lowest_plasma_frequency_eV": 2.66, "highest_plasma_frequency_eV": 4.05, "resistivity_times_mean_free_path_along_best_axis_1e-16_ohm_m2": 12.3, "resistivity_times_mean_free_path_along_worst_axis_1e-16_ohm_m2": 22.4}, "structure": {"cell": {"a": 3.295, "c": 13.909}, "sites": [["Hf", "2g", 0, 0, 0.3276], ["Hf", "2h", "1/3", "2/3", 0.1465], ["Cu", "1a", 0, 0, 0], ["Sn", "1d", "1/3", "2/3", 0.5], ["C", "2i", "2/3", "1/3", 0.2401]], "relaxed_in": "r²SCAN", "starting_structure": "a calculated one from the Open Quantum Materials Database"}, "ground_state": {"method": "r²SCAN", "program": "dft", "energy_above_hull_meV_per_atom": 100, "magnetic_order": "none"}, "notes_on_the_results": {"notes": ["The plasma frequency is 4.05 eV in the ab plane and 2.66 along c, with a root mean square of 3.65. On their own k-mesh, these sums have 0.71 states per eV and atom at the Fermi level.", "The resistivity times λ is 12.3 × 10⁻¹⁶ Ω m² in the ab plane and 22.4 along c, with a harmonic mean of 14.5."]}, "run_times": {"this_property": ["r²SCAN single point with band energies, 2 runs (8 atoms, 432 k-points): 41 s (bands at 72 k-points) and 61 s (bands at 132 k-points) on 4 vCPUs (Intel Xeon).", "r²SCAN single point with band energies, 3 runs (8 atoms, 432 k-points, bands at 320 k-points): 12 to 33 s each on 16 vCPUs (Intel Xeon), summing to 67 s.", "BoltzTraP2, band interpolation and Boltzmann transport, 3 runs (8 atoms, 4 bands): from 4 s (132 irreducible k-points) to 5 s (72 irreducible k-points) on 4 vCPUs (AMD EPYC), summing to 13 s.", "Together these used 26 vCPU-minutes."]}}